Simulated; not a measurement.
{"formula": "YMnInS3", "space_group": "Pnma", "property": "electric field gradients and quadrupole couplings", "method": {"name": "r²SCAN+rVV10", "program": "dft", "known_error": "In our tests on 74 crystals, none a known magnet or with a U, 83 quadrupole couplings lay typically 10% from the measured ones, but small ones can be far off, and in four salts with nearly degenerate d orbitals Fe's Mössbauer splittings were mostly 1.6 to 3 times too large."}, "notes": ["The gradients are for atoms at rest. Vzz is the tensor's principal value of largest size. A coupling is the size of eQVzz/h, for the isotope's tabulated quadrupole moment Q (Stone, IAEA, INDC(NDS)-0833, 2021). A site's number counts its element's sites in the structure's order.", "Spin–orbit coupling is left out, which can move the gradients at and beside In. In our tests it moved some heavy elements' by next to nothing, and Bi's in Bi₂Se₃ by over half.", "The gradients are those of the magnetic state, whose order, uneven filling of the orbitals or slight distortion can give a site a gradient or an asymmetry that the structure's symmetry forbids. Where it makes a site's atoms differ, the largest is given. An NQR line leaves out the hyperfine field of that order, which would split it.", "The remaining notes are on the crystal's structure and ground state.", "Without a U, the gap in r²SCAN+rVV10 of a compound with moments on an open d shell can be several times too narrow.", "r²SCAN+rVV10 can choose the wrong magnetic order, or give one to a crystal that really has none."], "caution": "Some of these results are doubtful; see the notes after them.", "values": {"sites": {"Y": {"Vzz_1e21_V_per_m2": 2.01, "asymmetry": 0.35}, "Mn": {"Vzz_1e21_V_per_m2": -4.15, "asymmetry": 0.79, "isotope": "55Mn", "quadrupole_coupling_size_MHz": 33.1, "highest_NQR_line_MHz": 9.06}, "In": {"Vzz_1e21_V_per_m2": 6.36, "asymmetry": 0.8, "Vzz_axis": "at 85° to its shortest bond (to S)", "isotope": "115In", "quadrupole_coupling_size_MHz": 119, "highest_NQR_line_MHz": 18.7}, "S1": {"Vzz_1e21_V_per_m2": -3.36, "asymmetry": 0.01, "isotope": "33S", "quadrupole_coupling_size_MHz": 5.63, "highest_NQR_line_MHz": 2.82}, "S2": {"Vzz_1e21_V_per_m2": 4.78, "asymmetry": 0.2, "isotope": "33S", "quadrupole_coupling_size_MHz": 8.01, "highest_NQR_line_MHz": 4.03}, "S3": {"Vzz_1e21_V_per_m2": -1.57, "asymmetry": 0.8, "isotope": "33S", "quadrupole_coupling_size_MHz": 2.64, "highest_NQR_line_MHz": 1.45}}}, "structure": {"cell": {"a": 13.666, "b": 3.956, "c": 10.922}, "sites": [["Y", "4c", 0.0251, 0.25, 0.1545], ["Mn", "4c", 0.4648, 0.25, 0.9086], ["In", "4c", 0.2455, 0.25, 0.4717], ["S", "4c", 0.1015, 0.25, 0.9262], ["S", "4c", 0.3567, 0.25, 0.7364], ["S", "4c", 0.4327, 0.25, 0.1207]], "relaxed_in": "r²SCAN+rVV10", "starting_structure": "a calculated one from the Open Quantum Materials Database"}, "ground_state": {"method": "r²SCAN+rVV10", "program": "dft", "energy_above_hull_meV_per_atom": 96, "magnetic_order": "antiferromagnetic"}, "notes_on_the_results": {"notes": ["By Löwdin's projections, In's p orbital along the axis of Vzz holds 0.27 electrons, and the two across it 0.37 each on average. These counts move charge from anions to cations, so they compare only between sites with like neighbours, and to about 0.03 electron. In our tests an imbalance of under 0.2 electron followed the gradient poorly.", "Where the asymmetry is near 1, Vzz's sign and axis say little."]}, "run_times": {"this_property": ["r²SCAN+rVV10 single point with electric field gradients (24 atoms, 72 k-points, spin-polarised): 54 s on 16 vCPUs (AMD EPYC).", "r²SCAN+rVV10 single point (24 atoms, 72 k-points, spin-polarised): 2.3 min on 16 vCPUs (Intel Xeon).", "Together these used 52 vCPU-minutes."]}}